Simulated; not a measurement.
{"formula": "VNi", "space_group": "Pmma", "property": "magnetocrystalline anisotropy and orbital moments", "method": {"name": "r²SCAN with spin–orbit coupling, in the projected form, by second variation, summed by tetrahedra", "program": "dft", "known_error": "On 20 ferromagnetic metals in our tests, given their measured structures and orders, it had the measured easy direction for 16 and the anisotropy constant within a factor of two for 10, but another order can reverse its sign. r²SCAN has no unique form for spins that can tilt. On 60 random magnets with small cells, in the DFT code but with smearing, older PAW data and coarser k-meshes, the spin–orbit part in its multicollinear form, which we trust less, differed from the projected form's by a median of 21%, and had the other sign for 6. In the projected form, second variation came within 10% of self-consistent runs for 56 of the 58 of those that had both."}, "notes": ["In the calculated order, spins are opposed in all of the V–V pairs at 2.50 Å and in none at 2.64 Å. The real crystal's pattern can be another.", "The anisotropy is for 0 K, and includes the dipolar energy. We haven't tested the orbital moments against measurements.", "The remaining notes are on the crystal's structure and ground state.", "r²SCAN can give a metal moments that are too large, or that the real one lacks, and can choose the wrong order."], "values": {"anisotropy_constant_MJ_per_m3": 0.067, "anisotropy_energy_meV_per_magnetic_atom": 0.0099, "easy_axis": "a", "hard_axis": "b", "direction_is_clear_of_the_k_point_error": true, "orbital_moments_μB": {"spins along a": {"V": -0.008}, "spins along c": {"V": -0.003}}}, "structure": {"cell": {"a": 4.173, "b": 2.503, "c": 4.512}, "sites": [["V", "2e", 0.25, 0, 0.1786], ["Ni", "2f", 0.25, 0.5, 0.6635]], "relaxed_in": "r²SCAN", "starting_structure": "a calculated one from the Alexandria database"}, "ground_state": {"method": "r²SCAN", "program": "dft", "energy_above_hull_meV_per_atom": 9, "magnetic_order": "antiferromagnetic"}, "notes_on_the_results": {"notes": ["Spin–orbit coupling is added to the collinear state by second variation. In r²SCAN the spin moments within atomic spheres are V ±0.96 μB.", "The easiest direction is a. Spins along c cost 0.0099 meV per magnetic atom more, and along b, the hardest, 0.0379. The barrier between the first two is K = 0.067 MJ/m³, to within about 0.010 from the k-points and how they are summed.", "In meV per magnetic atom, the energy along c less that along a is made of +0.0046 from spin–orbit coupling in second variation with smearing, +0.0029 from removing the smearing and +0.0023 from the dipolar fields between the atoms (without a sample's shape). Half the change in each element's spin–orbit energy is V +0.0050, Ni −0.0006. That splits what two elements cause together equally between them, and would add up to the first part if second order were exact. The shares leave out what removing the smearing adds, so they are at best a rough guide to which element causes the anisotropy.", "Orbital moments are means over a site's atoms, projected on orthogonalised (Löwdin) atomic orbitals, in second variation, and positive where parallel to the atom's spin.", "The dipolar part is summed over the spin density of the run without spin–orbit coupling. It leaves out each atom's field on itself, taking an atom to be all the points that lie nearest to it. With touching spheres as the atoms, it would be +0.0026 meV per magnetic atom, in place of +0.0023.", "In its projected form, r²SCAN sees the spin density only along the direction that is being tested, so a tilt of the spins away from that direction has no exchange field.", "The finest k-mesh has 3,456 points. The directions' energies are summed on it by tetrahedra, which have no smearing but converge more slowly with the k-mesh. The density, the spin and orbital moments and the elements' shares have a Gaussian smearing of 0.1 eV. The PAW data and the cutoff, of 528 eV, are the defaults of the DFT code.", "The remaining notes are on the crystal's structure and ground state.", "The crystal's relaxation began in space group P2_1/m with 4 atoms in the primitive cell, and ended within 0.03 Å of the higher symmetry of space group Pmma."]}, "run_times": {"this_property": ["r²SCAN single point (8 atoms, 432 k-points, spin-polarised): 16 s on 4 vCPUs (Intel Xeon).", "NumPy and SciPy, dipolar sum over the spin density: 2 s on 4 vCPUs (Intel Xeon).", "r²SCAN single point with force-theorem magnetic anisotropy, continued from the converged state (8 atoms, 432 k-points, 3,456-point k-mesh for the non-self-consistent bands, spin-polarised): 5.1 min on 4 vCPUs (Intel Xeon).", "Together these used 22 vCPU-minutes."]}}